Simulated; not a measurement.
{"material": "amorphous La₀.₇Lu₀.₃O₁.₀₉N₀.₂₇ on GaN", "family": "amorphous insulators on GaN and silicon carbide", "design": {"channel": "GaN", "host": "La", "guest": "Lu", "share": 0.3, "nitrogen": 0.2}, "what": "one periodic stack of amorphous La₀.₇Lu₀.₃O₁.₀₉N₀.₂₇ and GaN(0001), with two interfaces", "formula": "Ga120La30Lu13H18N133O54", "method": "Quenched from the melt with the learned potential PET-MAD, and partly relaxed in r²SCAN with the channel's inner planes held. The barriers use this stack's line-up, HSE06 edges for the channel, and dielectric-dependent PBE0 edges for the vibrating glass. The channel is two mirrored halves, whose backs are capped with hydrogen and face each other across a gap.", "check_against_measurements": {"summary": "Barriers for holes were compared with 18 photoemission values from three groups, mostly of simple oxides on GaN. A change of insulator within one group's values was 0.63 eV off, against 1.03 eV for predicting no change, but among the metal oxides alone it was hardly better than predicting no change. Barriers for electrons failed the same check (1.6 eV off, no better than no change), and oxynitrides, the interface's own dipole and the other properties are unchecked.", "properties": {"barrier for holes": {"bar": "missed, with an error in a change of 0.63 eV, where 0.5 was allowed and predicting no change gives 1.03", "least_change_taken_as_resolved": "0.65 eV"}}, "failed": {"barrier for electrons": "an error in a change of 1.63 eV, against a bar of 0.50 and 1.60 for predicting no change"}}, "known_limit": "Against 12 measured cases on GaN and SiC, ten of this method's conduction edges were within about 0.8 eV, as often high as low. MgO's was about 3 eV too low, and that of an oxide of Al and Ti 1.5 eV too high. So a change in the barrier for electrons between insulators was no better than predicting none.", "caveats": ["By our own rule, a cell is partly crystallised if its cations' strongest Bragg peak is over half a perfect crystal's. Glassy ones have 0.15 to 0.4 of it, and some lie between.", "The hybrid's gaps of these glasses can miss those of real films by about 2 eV either way. Silica's is 9.9 eV against a measured 8.9 (Afanas'ev and Stesmans, 2000), and MgO's barriers on GaN are 2.3 eV for holes and 0.1 for electrons, against a measured 1.2 and 2.8 (Supardan and colleagues, 2019)."], "against_photoemission": "This very pair wasn't compared. In the check's La₂O₃ on GaN, the barrier for holes is 0.97 eV below one group's measured value. Nitrogen moves the valence edge, and this design may miss by another amount.", "quench_ps": 13.8, "partly_crystallised": false, "strongest_bragg_peak_of_the_cations": 0.357, "barriers_ev": {"electrons": 0.912, "holes": -0.569}, "r2scan_gap_at_one_k_point_ev": 1.358, "largest_force_left_ev_angstrom": 0.085, "structure_from_learned_potential": {"lattice_angstrom": [[9.567, 5.524, 0.0], [-9.567, 5.524, 0.0], [0.0, 0.0, 48.902]], "sites_fractional": [["Ga", 0.9782, 0.4851, 0.5711], ["Ga", 0.1575, 0.8431, 0.5715], ["Ga", 0.0187, 0.0026, 0.5744], ["Ga", 0.1697, 0.3377, 0.5755], ["Ga", 0.3224, 0.6682, 0.5773], ["Ga", 0.3217, 0.1469, 0.5743], ["Ga", 0.4953, 0.5014, 0.5776], ["Ga", 0.6712, 0.8428, 0.5763], ["Ga", 0.498, 0.9973, 0.5735], ["Ga", 0.6815, 0.3272, 0.5722], ["Ga", 0.8279, 0.6668, 0.5743], ["Ga", 0.8444, 0.1886, 0.5723], ["N", 0.1522, 0.6652, 0.5625], ["N", 0.3351, 0.9946, 0.5585], ["N", 0.1726, 0.1743, 0.5606], ["N", 0.3321, 0.505, 0.5621], ["N", 0.4972, 0.8304, 0.5622], ["N", 0.5004, 0.3242, 0.5652], ["N", 0.6628, 0.6704, 0.5623], ["N", 0.846, 0.0115, 0.5643], ["N", 0.6644, 0.1567, 0.5589], ["N", 0.825, 0.5032, 0.5583], ["N", 0.9889, 0.8302, 0.5589], ["N", 0.0113, 0.3399, 0.558], ["Ga", 0.1658, 0.6664, 0.5213], ["Ga", 0.3345, 0.9999, 0.5194], ["Ga", 0.1673, 0.1684, 0.5206], ["Ga", 0.3332, 0.5009, 0.5219], ["Ga", 0.4994, 0.8322, 0.5217], ["Ga", 0.5, 0.3328, 0.5221], ["Ga", 0.6657, 0.667, 0.5219], ["Ga", 0.8349, 0.001, 0.5218], ["Ga", 0.6656, 0.1647, 0.5195], ["Ga", 0.8325, 0.5014, 0.5192], ["Ga", 0.9978, 0.8324, 0.5196], ["Ga", 0.0023, 0.3339, 0.5192], ["N", 0.0, 0.5, 0.5076], ["N", 0.1667, 0.8333, 0.5076], ["N", 0.0, 0.0, 0.5076], ["N", 0.1667, 0.3333, 0.5076], ["N", 0.3333, 0.6667, 0.5076], ["N", 0.3333, 0.1667, 0.5076], ["N", 0.5, 0.5, 0.5076], ["N", 0.6667, 0.8333, 0.5076], ["N", 0.5, 0.0, 0.5076], ["N", 0.6667, 0.3333, 0.5076], ["N", 0.8333, 0.6667, 0.5076], ["N", 0.8333, 0.1667, 0.5076], ["Ga", 0.0, 0.5, 0.4675], ["Ga", 0.1667, 0.8333, 0.4675], ["Ga", 0.0, 0.0, 0.4675], ["Ga", 0.1667, 0.3333, 0.4675], ["Ga", 0.3333, 0.6667, 0.4675], ["Ga", 0.3333, 0.1667, 0.4675], ["Ga", 0.5, 0.5, 0.4675], ["Ga", 0.6667, 0.8333, 0.4675], ["Ga", 0.5, 0.0, 0.4675], ["Ga", 0.6667, 0.3333, 0.4675], ["Ga", 0.8333, 0.6667, 0.4675], ["Ga", 0.8333, 0.1667, 0.4675], ["N", 0.1667, 0.6667, 0.4544], ["N", 0.3333, 1.0, 0.4544], ["N", 0.1667, 0.1667, 0.4544], ["N", 0.3333, 0.5, 0.4544], ["N", 0.5, 0.8333, 0.4544], ["N", 0.5, 0.3333, 0.4544], ["N", 0.6667, 0.6667, 0.4544], ["N", 0.8333, 1.0, 0.4544], ["N", 0.6667, 0.1667, 0.4544], ["N", 0.8333, 0.5, 0.4544], ["N", 0.0, 0.8333, 0.4544], ["N", 1.0, 0.3333, 0.4544], ["Ga", 0.1667, 0.6667, 0.4144], ["Ga", 0.3333, 1.0, 0.4144], ["Ga", 0.1667, 0.1667, 0.4144], ["Ga", 0.3333, 0.5, 0.4144], ["Ga", 0.5, 0.8333, 0.4144], ["Ga", 0.5, 0.3333, 0.4144], ["Ga", 0.6667, 0.6667, 0.4144], ["Ga", 0.8333, 1.0, 0.4144], ["Ga", 0.6667, 0.1667, 0.4144], ["Ga", 0.8333, 0.5, 0.4144], ["Ga", 0.0, 0.8333, 0.4144], ["Ga", 1.0, 0.3333, 0.4144], ["N", 0.0, 0.5, 0.4013], ["N", 0.1667, 0.8333, 0.4013], ["N", 0.0, 0.0, 0.4013], ["N", 0.1667, 0.3333, 0.4013], ["N", 0.3333, 0.6667, 0.4013], ["N", 0.3333, 0.1667, 0.4013], ["N", 0.5, 0.5, 0.4013], ["N", 0.6667, 0.8333, 0.4013], ["N", 0.5, 0.0, 0.4013], ["N", 0.6667, 0.3333, 0.4013], ["N", 0.8333, 0.6667, 0.4013], ["N", 0.8333, 0.1667, 0.4013], ["Ga", 0.0, 0.5, 0.3613], ["Ga", 0.1667, 0.8333, 0.3613], ["Ga", 0.0, 0.0, 0.3613], ["Ga", 0.1667, 0.3333, 0.3613], ["Ga", 0.3333, 0.6667, 0.3613], ["Ga", 0.3333, 0.1667, 0.3613], ["Ga", 0.5, 0.5, 0.3613], ["Ga", 0.6667, 0.8333, 0.3613], ["Ga", 0.5, 0.0, 0.3613], ["Ga", 0.6667, 0.3333, 0.3613], ["Ga", 0.8333, 0.6667, 0.3613], ["Ga", 0.8333, 0.1667, 0.3613], ["N", 0.1667, 0.6667, 0.3482], ["N", 0.3333, 1.0, 0.3482], ["N", 0.1667, 0.1667, 0.3482], ["N", 0.3333, 0.5, 0.3482], ["N", 0.5, 0.8333, 0.3482], ["N", 0.5, 0.3333, 0.3482], ["N", 0.6667, 0.6667, 0.3482], ["N", 0.8333, 1.0, 0.3482], ["N", 0.6667, 0.1667, 0.3482], ["N", 0.8333, 0.5, 0.3482], ["N", 0.0, 0.8333, 0.3482], ["N", 1.0, 0.3333, 0.3482], ["H", 0.3333, 1.0, 0.3274], ["H", 0.1667, 0.1667, 0.3274], ["H", 0.3333, 0.5, 0.3274], ["H", 0.5, 0.8333, 0.3274], ["H", 0.6667, 0.6667, 0.3274], ["H", 0.6667, 0.1667, 0.3274], ["H", 0.8333, 0.5, 0.3274], ["H", 0.0, 0.8333, 0.3274], ["H", 1.0, 0.3333, 0.3274], ["Ga", 0.0086, 0.504, 0.0012], ["Ga", 0.1739, 0.8363, 0.9984], ["Ga", 0.002, 0.0205, 0.0], ["Ga", 0.146, 0.3154, 0.0011], ["Ga", 0.3379, 0.663, 0.9963], ["Ga", 0.3329, 0.1663, 0.0002], ["Ga", 0.4979, 0.4922, 0.9983], ["Ga", 0.6636, 0.831, 0.0089], ["Ga", 0.5024, 0.9999, 0.9986], ["Ga", 0.674, 0.3368, 0.0003], ["Ga", 0.8388, 0.6711, 0.998], ["Ga", 0.8503, 0.1697, 0.9998], ["N", 0.1769, 0.6723, 0.0124], ["N", 0.3376, 0.0018, 0.0128], ["N", 0.172, 0.1674, 0.0154], ["N", 0.3262, 0.4901, 0.0102], ["N", 0.4969, 0.8313, 0.0132], ["N", 0.5036, 0.3321, 0.0129], ["N", 0.6659, 0.6631, 0.0119], ["N", 0.8292, 0.9962, 0.0152], ["N", 0.6751, 0.1657, 0.011], ["N", 0.8393, 0.5075, 0.0129], ["N", 0.0042, 0.8442, 0.0099], ["N", 0.9986, 0.3374, 0.016], ["Ga", 0.1685, 0.6678, 0.0525], ["Ga", 0.3335, 0.0003, 0.0527], ["Ga", 0.1681, 0.167, 0.0543], ["Ga", 0.3319, 0.4987, 0.0518], ["Ga", 0.4965, 0.8331, 0.0538], ["Ga", 0.5001, 0.3327, 0.0529], ["Ga", 0.6668, 0.6635, 0.0536], ["Ga", 0.8349, 0.0017, 0.0549], ["Ga", 0.668, 0.1664, 0.0522], ["Ga", 0.8344, 0.5008, 0.0529], ["Ga", 0.0013, 0.8353, 0.0519], ["Ga", 1.0, 0.3342, 0.0546], ["N", 0.0, 0.5, 0.0662], ["N", 0.1667, 0.8333, 0.0662], ["N", 0.0, 0.0, 0.0662], ["N", 0.1667, 0.3333, 0.0662], ["N", 0.3333, 0.6667, 0.0662], ["N", 0.3333, 0.1667, 0.0662], ["N", 0.5, 0.5, 0.0662], ["N", 0.6667, 0.8333, 0.0662], ["N", 0.5, 0.0, 0.0662], ["N", 0.6667, 0.3333, 0.0662], ["N", 0.8333, 0.6667, 0.0662], ["N", 0.8333, 0.1667, 0.0662], ["Ga", 0.0, 0.5, 0.1062], ["Ga", 0.1667, 0.8333, 0.1062], ["Ga", 0.0, 0.0, 0.1062], ["Ga", 0.1667, 0.3333, 0.1062], ["Ga", 0.3333, 0.6667, 0.1062], ["Ga", 0.3333, 0.1667, 0.1062], ["Ga", 0.5, 0.5, 0.1062], ["Ga", 0.6667, 0.8333, 0.1062], ["Ga", 0.5, 0.0, 0.1062], ["Ga", 0.6667, 0.3333, 0.1062], ["Ga", 0.8333, 0.6667, 0.1062], ["Ga", 0.8333, 0.1667, 0.1062], ["N", 0.1667, 0.6667, 0.1193], ["N", 0.3333, 1.0, 0.1193], ["N", 0.1667, 0.1667, 0.1193], ["N", 0.3333, 0.5, 0.1193], ["N", 0.5, 0.8333, 0.1193], ["N", 0.5, 0.3333, 0.1193], ["N", 0.6667, 0.6667, 0.1193], ["N", 0.8333, 1.0, 0.1193], ["N", 0.6667, 0.1667, 0.1193], ["N", 0.8333, 0.5, 0.1193], ["N", 0.0, 0.8333, 0.1193], ["N", 1.0, 0.3333, 0.1193], ["Ga", 0.1667, 0.6667, 0.1593], ["Ga", 0.3333, 1.0, 0.1593], ["Ga", 0.1667, 0.1667, 0.1593], ["Ga", 0.3333, 0.5, 0.1593], ["Ga", 0.5, 0.8333, 0.1593], ["Ga", 0.5, 0.3333, 0.1593], ["Ga", 0.6667, 0.6667, 0.1593], ["Ga", 0.8333, 1.0, 0.1593], ["Ga", 0.6667, 0.1667, 0.1593], ["Ga", 0.8333, 0.5, 0.1593], ["Ga", 0.0, 0.8333, 0.1593], ["Ga", 1.0, 0.3333, 0.1593], ["N", 0.0, 0.5, 0.1724], ["N", 0.1667, 0.8333, 0.1724], ["N", 0.0, 0.0, 0.1724], ["N", 0.1667, 0.3333, 0.1724], ["N", 0.3333, 0.6667, 0.1724], ["N", 0.3333, 0.1667, 0.1724], ["N", 0.5, 0.5, 0.1724], ["N", 0.6667, 0.8333, 0.1724], ["N", 0.5, 0.0, 0.1724], ["N", 0.6667, 0.3333, 0.1724], ["N", 0.8333, 0.6667, 0.1724], ["N", 0.8333, 0.1667, 0.1724], ["Ga", 0.0, 0.5, 0.2124], ["Ga", 0.1667, 0.8333, 0.2124], ["Ga", 0.0, 0.0, 0.2124], ["Ga", 0.1667, 0.3333, 0.2124], ["Ga", 0.3333, 0.6667, 0.2124], ["Ga", 0.3333, 0.1667, 0.2124], ["Ga", 0.5, 0.5, 0.2124], ["Ga", 0.6667, 0.8333, 0.2124], ["Ga", 0.5, 0.0, 0.2124], ["Ga", 0.6667, 0.3333, 0.2124], ["Ga", 0.8333, 0.6667, 0.2124], ["Ga", 0.8333, 0.1667, 0.2124], ["N", 0.1667, 0.6667, 0.2255], ["N", 0.3333, 1.0, 0.2255], ["N", 0.1667, 0.1667, 0.2255], ["N", 0.3333, 0.5, 0.2255], ["N", 0.5, 0.8333, 0.2255], ["N", 0.5, 0.3333, 0.2255], ["N", 0.6667, 0.6667, 0.2255], ["N", 0.8333, 1.0, 0.2255], ["N", 0.6667, 0.1667, 0.2255], ["N", 0.8333, 0.5, 0.2255], ["N", 0.0, 0.8333, 0.2255], ["N", 1.0, 0.3333, 0.2255], ["H", 0.3333, 1.0, 0.2464], ["H", 0.1667, 0.1667, 0.2464], ["H", 0.3333, 0.5, 0.2464], ["H", 0.5, 0.8333, 0.2464], ["H", 0.6667, 0.6667, 0.2464], ["H", 0.6667, 0.1667, 0.2464], ["H", 0.8333, 0.5, 0.2464], ["H", 0.0, 0.8333, 0.2464], ["H", 1.0, 0.3333, 0.2464], ["O", 0.6825, 0.3468, 0.9629], ["O", 0.6424, 0.2538, 0.8627], ["Lu", 0.9944, 0.4185, 0.8901], ["La", 0.4409, 0.016, 0.7584], ["La", 0.1896, 0.4788, 0.7113], ["La", 0.2304, 0.1967, 0.6434], ["O", 0.8042, 0.5348, 0.7328], ["O", 0.2323, 0.5451, 0.7585], ["La", 0.9943, 0.7248, 0.8694], ["La", 0.4271, 0.035, 0.8521], ["La", 0.5533, 0.8376, 0.7088], ["O", 0.7601, 0.6409, 0.8504], ["O", 0.393, 0.6821, 0.9596], ["O", 0.0285, 0.2506, 0.7361], ["N", 0.2911, 0.6835, 0.6157], ["Lu", 0.599, 0.424, 0.7531], ["O", 0.3214, 0.7849, 0.8354], ["O", 0.8042, 0.9336, 0.7204], ["N", 0.8792, 0.7881, 0.7695], ["La", 0.2267, 0.1737, 0.7411], ["La", 0.0137, 0.655, 0.7616], ["N", 0.3586, 0.2259, 0.8481], ["N", 0.4874, 0.4998, 0.6158], ["La", 0.3599, 0.3637, 0.8093], ["La", 0.0667, 0.9365, 0.8025], ["La", 0.9309, 0.805, 0.65], ["O", 0.2146, 0.9673, 0.7646], ["O", 0.1844, 0.9259, 0.8953], ["O", 0.0012, 0.6021, 0.9076], ["O", 0.5908, 0.6131, 0.7329], ["N", 0.6461, 0.4329, 0.7959], ["O", 0.6346, 0.9629, 0.8579], ["La", 0.5563, 0.4129, 0.8714], ["La", 0.7513, 0.8358, 0.8728], ["La", 0.045, 0.8985, 0.9358], ["O", 0.7322, 0.5908, 0.6704], ["O", 0.083, 0.6135, 0.7154], ["N", 0.5587, 0.8637, 0.7624], ["La", 0.9323, 0.1329, 0.6924], ["La", 0.5008, 0.1825, 0.9378], ["O", 0.5672, 0.6218, 0.8977], ["O", 0.3808, 0.3876, 0.7602], ["O", 0.9916, 0.5125, 0.8524], ["N", 0.1714, 0.9869, 0.6029], ["N", 0.482, 0.2306, 0.7292], ["Lu", 0.1833, 0.8137, 0.6935], ["Lu", 0.8749, 0.4956, 0.943], ["O", 0.9911, 0.8087, 0.6997], ["O", 0.5351, 0.0796, 0.8086], ["La", 0.2907, 0.354, 0.9378], ["O", 0.0535, 0.7331, 0.813], ["O", 0.0261, 0.988, 0.8536], ["O", 0.1251, 0.3796, 0.9151], ["Lu", 0.4524, 0.626, 0.7639], ["Lu", 0.9441, 0.174, 0.9284], ["O", 0.4806, 0.0196, 0.9028], ["La", 0.7121, 0.1049, 0.6324], ["O", 0.1387, 0.3223, 0.6134], ["O", 0.3122, 0.1712, 0.9627], ["N", 0.5105, 0.6185, 0.8056], ["Lu", 0.8169, 0.7458, 0.727], ["Lu", 0.1388, 0.5936, 0.8219], ["Lu", 0.7257, 0.6589, 0.8072], ["O", 0.821, 0.2955, 0.9181], ["La", 0.9701, 0.1549, 0.834], ["O", 0.02, 0.3838, 0.6761], ["O", 0.0837, 0.6966, 0.6546], ["O", 0.9926, 0.0415, 0.6574], ["La", 0.5402, 0.852, 0.8164], ["Lu", 0.2761, 0.8816, 0.6272], ["Lu", 0.2003, 0.1142, 0.8814], ["O", 0.0251, 0.4901, 0.9648], ["O", 0.4908, 0.0217, 0.6125], ["O", 0.5084, 0.4962, 0.9605], ["La", 0.808, 0.9858, 0.7685], ["O", 0.095, 0.1165, 0.918], ["N", 0.9956, 0.1647, 0.9734], ["O", 0.1823, 0.8318, 0.9603], ["O", 0.399, 0.2822, 0.9063], ["O", 0.914, 0.207, 0.8744], ["O", 0.2263, 0.2804, 0.6953], ["O", 0.2761, 0.9837, 0.6631], ["O", 0.8002, 0.9026, 0.8156], ["La", 0.4891, 0.6828, 0.6357], ["O", 0.6756, 0.88, 0.6139], ["O", 0.7585, 0.9805, 0.9147], ["N", 0.8414, 0.3343, 0.6007], ["O", 0.119, 0.1678, 0.7864], ["La", 0.8723, 0.4952, 0.6901], ["O", 0.6752, 0.0189, 0.6757], ["Lu", 0.6955, 0.1106, 0.8903], ["La", 0.649, 0.4326, 0.6315], ["La", 0.5024, 0.1336, 0.6854], ["O", 0.9793, 0.4763, 0.7885], ["O", 0.7245, 0.2969, 0.6618], ["La", 0.649, 0.7023, 0.9382], ["Lu", 0.0652, 0.3456, 0.777], ["O", 0.4087, 0.6153, 0.6839], ["O", 0.861, 0.1878, 0.7958], ["O", 0.842, 0.6759, 0.9597], ["O", 0.4847, 0.9893, 0.9611], ["O", 0.843, 0.6596, 0.6119], ["O", 0.8686, 0.7822, 0.9051], ["La", 0.3336, 0.8084, 0.9322], ["La", 0.7457, 0.3136, 0.8155], ["N", 0.456, 0.2942, 0.6602], ["La", 0.4779, 0.4427, 0.6937], ["La", 0.0761, 0.4823, 0.6323], ["N", 0.3929, 0.9126, 0.7131], ["O", 0.1575, 0.3975, 0.8184]]}, "structure_after_r2scan": {"lattice_angstrom": [[9.567, 5.524, 0.0], [-9.567, 5.524, 0.0], [0.0, 0.0, 48.902]], "sites_fractional": [["Ga", 0.9771, 0.4836, 0.5716], ["Ga", 0.155, 0.8411, 0.5713], ["Ga", 0.016, 0.9995, 0.5745], ["Ga", 0.167, 0.3345, 0.5754], ["Ga", 0.3194, 0.6659, 0.5774], ["Ga", 0.3197, 0.145, 0.5745], ["Ga", 0.4934, 0.5048, 0.5774], ["Ga", 0.6692, 0.8415, 0.5764], ["Ga", 0.4938, 0.994, 0.5742], ["Ga", 0.6814, 0.3254, 0.5725], ["Ga", 0.825, 0.6635, 0.5742], ["Ga", 0.8424, 0.1862, 0.5727], ["N", 0.1504, 0.6639, 0.5622], ["N", 0.333, 0.9935, 0.5585], ["N", 0.1705, 0.1713, 0.5606], ["N", 0.3287, 0.5027, 0.5618], ["N", 0.495, 0.8288, 0.5621], ["N", 0.5, 0.3247, 0.5659], ["N", 0.6621, 0.6705, 0.5618], ["N", 0.8443, 0.01, 0.5641], ["N", 0.6614, 0.1535, 0.5592], ["N", 0.824, 0.5007, 0.5583], ["N", 0.986, 0.8276, 0.5586], ["N", 0.0092, 0.3381, 0.558], ["Ga", 0.1652, 0.6661, 0.5214], ["Ga", 0.3345, 0.9999, 0.5196], ["Ga", 0.167, 0.1681, 0.5207], ["Ga", 0.3325, 0.5007, 0.5219], ["Ga", 0.4991, 0.8321, 0.5219], ["Ga", 0.5, 0.3327, 0.5225], ["Ga", 0.6659, 0.6674, 0.5218], ["Ga", 0.835, 0.001, 0.5221], ["Ga", 0.6653, 0.1642, 0.5199], ["Ga", 0.8326, 0.5013, 0.5194], ["Ga", 0.9975, 0.8322, 0.5196], ["Ga", 0.0022, 0.3339, 0.5194], ["N", 0.0, 0.5, 0.5076], ["N", 0.1667, 0.8333, 0.5076], ["N", 0.0, 0.0, 0.5076], ["N", 0.1667, 0.3333, 0.5076], ["N", 0.3333, 0.6667, 0.5076], ["N", 0.3333, 0.1667, 0.5076], ["N", 0.5, 0.5, 0.5076], ["N", 0.6667, 0.8333, 0.5076], ["N", 0.5, 0.0, 0.5076], ["N", 0.6667, 0.3333, 0.5076], ["N", 0.8333, 0.6667, 0.5076], ["N", 0.8333, 0.1667, 0.5076], ["Ga", 0.0, 0.5, 0.4675], ["Ga", 0.1667, 0.8333, 0.4675], ["Ga", 0.0, 0.0, 0.4675], ["Ga", 0.1667, 0.3333, 0.4675], ["Ga", 0.3333, 0.6667, 0.4675], ["Ga", 0.3333, 0.1667, 0.4675], ["Ga", 0.5, 0.5, 0.4675], ["Ga", 0.6667, 0.8333, 0.4675], ["Ga", 0.5, 0.0, 0.4675], ["Ga", 0.6667, 0.3333, 0.4675], ["Ga", 0.8333, 0.6667, 0.4675], ["Ga", 0.8333, 0.1667, 0.4675], ["N", 0.1667, 0.6667, 0.4544], ["N", 0.3333, 1.0, 0.4544], ["N", 0.1667, 0.1667, 0.4544], ["N", 0.3333, 0.5, 0.4544], ["N", 0.5, 0.8333, 0.4544], ["N", 0.5, 0.3333, 0.4544], ["N", 0.6667, 0.6667, 0.4544], ["N", 0.8333, 1.0, 0.4544], ["N", 0.6667, 0.1667, 0.4544], ["N", 0.8333, 0.5, 0.4544], ["N", 0.0, 0.8333, 0.4544], ["N", 1.0, 0.3333, 0.4544], ["Ga", 0.1667, 0.6667, 0.4144], ["Ga", 0.3333, 1.0, 0.4144], ["Ga", 0.1667, 0.1667, 0.4144], ["Ga", 0.3333, 0.5, 0.4144], ["Ga", 0.5, 0.8333, 0.4144], ["Ga", 0.5, 0.3333, 0.4144], ["Ga", 0.6667, 0.6667, 0.4144], ["Ga", 0.8333, 1.0, 0.4144], ["Ga", 0.6667, 0.1667, 0.4144], ["Ga", 0.8333, 0.5, 0.4144], ["Ga", 0.0, 0.8333, 0.4144], ["Ga", 1.0, 0.3333, 0.4144], ["N", 0.0, 0.5, 0.4013], ["N", 0.1667, 0.8333, 0.4013], ["N", 0.0, 0.0, 0.4013], ["N", 0.1667, 0.3333, 0.4013], ["N", 0.3333, 0.6667, 0.4013], ["N", 0.3333, 0.1667, 0.4013], ["N", 0.5, 0.5, 0.4013], ["N", 0.6667, 0.8333, 0.4013], ["N", 0.5, 0.0, 0.4013], ["N", 0.6667, 0.3333, 0.4013], ["N", 0.8333, 0.6667, 0.4013], ["N", 0.8333, 0.1667, 0.4013], ["Ga", 0.0, 0.5, 0.3613], ["Ga", 0.1667, 0.8333, 0.3613], ["Ga", 0.0, 0.0, 0.3613], ["Ga", 0.1667, 0.3333, 0.3613], ["Ga", 0.3333, 0.6667, 0.3613], ["Ga", 0.3333, 0.1667, 0.3613], ["Ga", 0.5, 0.5, 0.3613], ["Ga", 0.6667, 0.8333, 0.3613], ["Ga", 0.5, 0.0, 0.3613], ["Ga", 0.6667, 0.3333, 0.3613], ["Ga", 0.8333, 0.6667, 0.3613], ["Ga", 0.8333, 0.1667, 0.3613], ["N", 0.1667, 0.6667, 0.3482], ["N", 0.3333, 1.0, 0.3482], ["N", 0.1667, 0.1667, 0.3482], ["N", 0.3333, 0.5, 0.3482], ["N", 0.5, 0.8333, 0.3482], ["N", 0.5, 0.3333, 0.3482], ["N", 0.6667, 0.6667, 0.3482], ["N", 0.8333, 1.0, 0.3482], ["N", 0.6667, 0.1667, 0.3482], ["N", 0.8333, 0.5, 0.3482], ["N", 0.0, 0.8333, 0.3482], ["N", 1.0, 0.3333, 0.3482], ["H", 0.3333, 1.0, 0.3274], ["H", 0.1667, 0.1667, 0.3274], ["H", 0.3333, 0.5, 0.3274], ["H", 0.5, 0.8333, 0.3274], ["H", 0.6667, 0.6667, 0.3274], ["H", 0.6667, 0.1667, 0.3274], ["H", 0.8333, 0.5, 0.3274], ["H", 0.0, 0.8333, 0.3274], ["H", 1.0, 0.3333, 0.3274], ["Ga", 0.0071, 0.5031, 0.0012], ["Ga", 0.1739, 0.8366, 0.9981], ["Ga", 0.0024, 0.0205, 0.9995], ["Ga", 0.1457, 0.3148, 0.0007], ["Ga", 0.3378, 0.6629, 0.9968], ["Ga", 0.335, 0.1665, 0.9999], ["Ga", 0.4981, 0.4927, 0.998], ["Ga", 0.6633, 0.8309, 0.0086], ["Ga", 0.5023, 0.0001, 0.9985], ["Ga", 0.6733, 0.3369, 0.9999], ["Ga", 0.8389, 0.6712, 0.9978], ["Ga", 0.8508, 0.1696, 0.9994], ["N", 0.176, 0.6719, 0.0123], ["N", 0.3375, 0.0013, 0.0129], ["N", 0.173, 0.1674, 0.0151], ["N", 0.3265, 0.4902, 0.0105], ["N", 0.497, 0.8315, 0.0134], ["N", 0.5042, 0.3329, 0.0131], ["N", 0.6664, 0.6634, 0.012], ["N", 0.8292, 0.9957, 0.0151], ["N", 0.6754, 0.1664, 0.0111], ["N", 0.8387, 0.5073, 0.0129], ["N", 0.0044, 0.8439, 0.0101], ["N", 0.9992, 0.3371, 0.0159], ["Ga", 0.1685, 0.6678, 0.0523], ["Ga", 0.3334, 0.0002, 0.0525], ["Ga", 0.1683, 0.1672, 0.0539], ["Ga", 0.3316, 0.4983, 0.0516], ["Ga", 0.4966, 0.8333, 0.0536], ["Ga", 0.5002, 0.3328, 0.0526], ["Ga", 0.6669, 0.6634, 0.0533], ["Ga", 0.8348, 0.0016, 0.0546], ["Ga", 0.6682, 0.1666, 0.0519], ["Ga", 0.8341, 0.5008, 0.0527], ["Ga", 0.0014, 0.8355, 0.0515], ["Ga", 0.0001, 0.3341, 0.0544], ["N", 0.0, 0.5, 0.0662], ["N", 0.1667, 0.8333, 0.0662], ["N", 0.0, 0.0, 0.0662], ["N", 0.1667, 0.3333, 0.0662], ["N", 0.3333, 0.6667, 0.0662], ["N", 0.3333, 0.1667, 0.0662], ["N", 0.5, 0.5, 0.0662], ["N", 0.6667, 0.8333, 0.0662], ["N", 0.5, 0.0, 0.0662], ["N", 0.6667, 0.3333, 0.0662], ["N", 0.8333, 0.6667, 0.0662], ["N", 0.8333, 0.1667, 0.0662], ["Ga", 0.0, 0.5, 0.1062], ["Ga", 0.1667, 0.8333, 0.1062], ["Ga", 0.0, 0.0, 0.1062], ["Ga", 0.1667, 0.3333, 0.1062], ["Ga", 0.3333, 0.6667, 0.1062], ["Ga", 0.3333, 0.1667, 0.1062], ["Ga", 0.5, 0.5, 0.1062], ["Ga", 0.6667, 0.8333, 0.1062], ["Ga", 0.5, 0.0, 0.1062], ["Ga", 0.6667, 0.3333, 0.1062], ["Ga", 0.8333, 0.6667, 0.1062], ["Ga", 0.8333, 0.1667, 0.1062], ["N", 0.1667, 0.6667, 0.1193], ["N", 0.3333, 1.0, 0.1193], ["N", 0.1667, 0.1667, 0.1193], ["N", 0.3333, 0.5, 0.1193], ["N", 0.5, 0.8333, 0.1193], ["N", 0.5, 0.3333, 0.1193], ["N", 0.6667, 0.6667, 0.1193], ["N", 0.8333, 1.0, 0.1193], ["N", 0.6667, 0.1667, 0.1193], ["N", 0.8333, 0.5, 0.1193], ["N", 0.0, 0.8333, 0.1193], ["N", 1.0, 0.3333, 0.1193], ["Ga", 0.1667, 0.6667, 0.1593], ["Ga", 0.3333, 1.0, 0.1593], ["Ga", 0.1667, 0.1667, 0.1593], ["Ga", 0.3333, 0.5, 0.1593], ["Ga", 0.5, 0.8333, 0.1593], ["Ga", 0.5, 0.3333, 0.1593], ["Ga", 0.6667, 0.6667, 0.1593], ["Ga", 0.8333, 1.0, 0.1593], ["Ga", 0.6667, 0.1667, 0.1593], ["Ga", 0.8333, 0.5, 0.1593], ["Ga", 0.0, 0.8333, 0.1593], ["Ga", 1.0, 0.3333, 0.1593], ["N", 0.0, 0.5, 0.1724], ["N", 0.1667, 0.8333, 0.1724], ["N", 0.0, 0.0, 0.1724], ["N", 0.1667, 0.3333, 0.1724], ["N", 0.3333, 0.6667, 0.1724], ["N", 0.3333, 0.1667, 0.1724], ["N", 0.5, 0.5, 0.1724], ["N", 0.6667, 0.8333, 0.1724], ["N", 0.5, 0.0, 0.1724], ["N", 0.6667, 0.3333, 0.1724], ["N", 0.8333, 0.6667, 0.1724], ["N", 0.8333, 0.1667, 0.1724], ["Ga", 0.0, 0.5, 0.2124], ["Ga", 0.1667, 0.8333, 0.2124], ["Ga", 0.0, 0.0, 0.2124], ["Ga", 0.1667, 0.3333, 0.2124], ["Ga", 0.3333, 0.6667, 0.2124], ["Ga", 0.3333, 0.1667, 0.2124], ["Ga", 0.5, 0.5, 0.2124], ["Ga", 0.6667, 0.8333, 0.2124], ["Ga", 0.5, 0.0, 0.2124], ["Ga", 0.6667, 0.3333, 0.2124], ["Ga", 0.8333, 0.6667, 0.2124], ["Ga", 0.8333, 0.1667, 0.2124], ["N", 0.1667, 0.6667, 0.2255], ["N", 0.3333, 1.0, 0.2255], ["N", 0.1667, 0.1667, 0.2255], ["N", 0.3333, 0.5, 0.2255], ["N", 0.5, 0.8333, 0.2255], ["N", 0.5, 0.3333, 0.2255], ["N", 0.6667, 0.6667, 0.2255], ["N", 0.8333, 1.0, 0.2255], ["N", 0.6667, 0.1667, 0.2255], ["N", 0.8333, 0.5, 0.2255], ["N", 0.0, 0.8333, 0.2255], ["N", 1.0, 0.3333, 0.2255], ["H", 0.3333, 1.0, 0.2464], ["H", 0.1667, 0.1667, 0.2464], ["H", 0.3333, 0.5, 0.2464], ["H", 0.5, 0.8333, 0.2464], ["H", 0.6667, 0.6667, 0.2464], ["H", 0.6667, 0.1667, 0.2464], ["H", 0.8333, 0.5, 0.2464], ["H", 0.0, 0.8333, 0.2464], ["H", 1.0, 0.3333, 0.2464], ["O", 0.6803, 0.3462, 0.9626], ["O", 0.6239, 0.2342, 0.8623], ["Lu", 0.001, 0.4165, 0.8911], ["La", 0.4079, 0.9928, 0.7577], ["La", 0.1612, 0.4597, 0.7127], ["La", 0.2033, 0.1729, 0.6443], ["O", 0.7669, 0.5051, 0.7306], ["O", 0.1931, 0.5347, 0.7631], ["La", 0.9897, 0.7092, 0.8663], ["La", 0.4009, 0.0145, 0.8535], ["La", 0.5285, 0.8208, 0.7086], ["O", 0.7473, 0.6214, 0.8476], ["O", 0.3938, 0.6832, 0.9605], ["O", 0.998, 0.2366, 0.7357], ["N", 0.2837, 0.681, 0.6153], ["Lu", 0.5616, 0.4024, 0.7516], ["O", 0.3126, 0.7678, 0.8375], ["O", 0.7824, 0.9134, 0.7195], ["N", 0.8496, 0.7556, 0.7686], ["La", 0.1978, 0.1523, 0.7393], ["La", 0.9814, 0.6217, 0.7621], ["N", 0.3391, 0.2107, 0.847], ["N", 0.4855, 0.5161, 0.6152], ["La", 0.3268, 0.3379, 0.8081], ["La", 0.0367, 0.9128, 0.8006], ["La", 0.9069, 0.7919, 0.6499], ["O", 0.1829, 0.9495, 0.7617], ["O", 0.1816, 0.9223, 0.8886], ["O", 0.0141, 0.6091, 0.9083], ["O", 0.5594, 0.5973, 0.7319], ["N", 0.6043, 0.4054, 0.7946], ["O", 0.665, 0.9773, 0.8544], ["La", 0.5402, 0.3949, 0.8687], ["La", 0.7387, 0.8118, 0.87], ["La", 0.04, 0.8766, 0.9321], ["O", 0.7005, 0.5809, 0.669], ["O", 0.0588, 0.5969, 0.7156], ["N", 0.5338, 0.8456, 0.7615], ["La", 0.9074, 0.1174, 0.6923], ["La", 0.506, 0.1776, 0.9363], ["O", 0.5554, 0.6102, 0.8973], ["O", 0.3432, 0.3732, 0.7573], ["O", 0.0031, 0.5125, 0.8534], ["N", 0.1638, 0.9796, 0.6024], ["N", 0.4449, 0.2045, 0.7295], ["Lu", 0.16, 0.7975, 0.6937], ["Lu", 0.8716, 0.4933, 0.9419], ["O", 0.9592, 0.7801, 0.6979], ["O", 0.5008, 0.0526, 0.8083], ["La", 0.2964, 0.3461, 0.9364], ["O", 0.0567, 0.7216, 0.8103], ["O", 0.0003, 0.9703, 0.8522], ["O", 0.126, 0.3731, 0.9167], ["Lu", 0.4172, 0.6078, 0.7641], ["Lu", 0.9422, 0.1623, 0.9279], ["O", 0.477, 0.9984, 0.9023], ["La", 0.7035, 0.1067, 0.6333], ["O", 0.1315, 0.3142, 0.6129], ["O", 0.3228, 0.1719, 0.9626], ["N", 0.4778, 0.5996, 0.8049], ["Lu", 0.7864, 0.7192, 0.726], ["Lu", 0.1356, 0.5777, 0.8201], ["Lu", 0.6926, 0.634, 0.805], ["O", 0.815, 0.2976, 0.9166], ["La", 0.9264, 0.1272, 0.8342], ["O", 0.9937, 0.3677, 0.6766], ["O", 0.074, 0.6857, 0.6543], ["O", 0.9616, 0.0237, 0.6562], ["La", 0.5264, 0.8441, 0.8154], ["Lu", 0.2601, 0.8724, 0.628], ["Lu", 0.1764, 0.1046, 0.8787], ["O", 0.0152, 0.4837, 0.965], ["O", 0.479, 0.0149, 0.6128], ["O", 0.5073, 0.499, 0.9606], ["La", 0.7829, 0.9627, 0.7669], ["O", 0.0899, 0.1012, 0.9185], ["N", 0.9947, 0.1632, 0.9734], ["O", 0.1811, 0.8289, 0.9603], ["O", 0.3957, 0.2675, 0.9052], ["O", 0.9222, 0.2006, 0.8775], ["O", 0.1926, 0.2594, 0.6937], ["O", 0.2464, 0.9723, 0.6636], ["O", 0.7731, 0.8711, 0.814], ["La", 0.4839, 0.6905, 0.6363], ["O", 0.673, 0.8807, 0.6136], ["O", 0.7512, 0.9682, 0.9154], ["N", 0.8403, 0.3305, 0.6007], ["O", 0.0839, 0.1409, 0.7851], ["La", 0.8515, 0.4845, 0.6886], ["O", 0.6545, 0.0097, 0.676], ["Lu", 0.6948, 0.1033, 0.8891], ["La", 0.6235, 0.422, 0.6308], ["La", 0.4769, 0.1198, 0.6856], ["O", 0.9366, 0.4444, 0.7903], ["O", 0.6996, 0.2868, 0.6609], ["La", 0.6473, 0.7018, 0.9364], ["Lu", 0.0292, 0.3196, 0.7774], ["O", 0.3718, 0.5986, 0.6832], ["O", 0.8224, 0.1579, 0.7942], ["O", 0.8424, 0.6763, 0.9595], ["O", 0.4867, 0.9898, 0.9614], ["O", 0.8333, 0.65, 0.6114], ["O", 0.8578, 0.7606, 0.9029], ["La", 0.3327, 0.8012, 0.932], ["La", 0.7061, 0.2849, 0.813], ["N", 0.4319, 0.283, 0.6593], ["La", 0.4497, 0.4345, 0.6915], ["La", 0.0746, 0.4753, 0.6332], ["N", 0.3719, 0.8981, 0.7118], ["O", 0.1247, 0.3667, 0.8184]]}, "definitions": "The barrier for holes is the channel's valence edge less the insulator's, and that for electrons is the insulator's conduction edge less the channel's. By our own rule, the glass's valence edge passes over one filled level for every 20 anions, which in oxides usually puts it 0.2 to 0.7 eV under the highest, and with nitrogen can put it further. Its conduction edge passes over up to as many empty levels that are spread over fewer than ten atoms.", "run_times": ["r²SCAN and HSE06 on the channel's crystal (4 atoms): 11 s on 16 vCPUs (Intel Xeon).", "melt, quench and vibrations of the glass with PET-MAD, 6 runs (95 atoms): 1,279 to 1,989 s each on 4 vCPUs (AMD EPYC).", "r²SCAN relaxation of the glass in the DFT code, 6 runs (95 atoms): 435 to 1,860 s each on 16 vCPUs (Intel Xeon).", "levels of the glass in the DFT code, once with HSE06 and twice with dielectric-dependent PBE0, 6 runs (95 atoms): 845 to 1,136 s each on 16 vCPUs (Intel Xeon).", "melt and quench of the insulator on the channel with PET-MAD, 10 runs (278 atoms): 510 to 1,710 s each on 16 vCPUs (AMD EPYC, Intel Xeon).", "r²SCAN relaxation of the stack in the DFT code, 10 runs (368 atoms): 792 to 2,317 s each on 16 vCPUs (Intel Xeon)."]}